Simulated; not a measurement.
{"formula": "Yb2Sn", "space_group": "P6_3/mmc", "property": "plasma frequency and Fermi velocity", "method": {"name": "r²SCAN", "program": "The DFT code and BoltzTraP2 26.3.1", "known_error": "In our tests on 28 metals, its plasma frequencies missed the measured ones by 13% in the median and were mostly too high, most of all in the magnets Fe and FeSn, at 1.7 and 2.6 times the measured."}, "notes": ["BoltzTraP2 interpolated the bands from 264 irreducible k-points. The sums over the Fermi surface are at 300 K, without spin–orbit coupling. The plasma frequency is Drude's, unscreened. All electrons are taken to have one mean free path λ, which isn't calculated. Correlations that make electrons heavier are left out.", "The remaining notes are on the crystal's structure and ground state.", "r²SCAN binds trivalent Yb too weakly, by about 0.6 eV for each Yb atom beyond its usual error, and divalent YbCl₂ by 0.4, in our tests against measurement. It also puts Yb's filled 4f levels too high, which narrows the gap of a compound of divalent Yb or closes it."], "caution": "The crystal's structure or ground state is in some doubt; see the notes after the results.", "structure": {"cell": {"a": 5.323, "c": 6.847}, "sites": [["Yb", "2a", 0, 0, 0], ["Yb", "2c", "1/3", "2/3", 0.25], ["Sn", "2d", "1/3", "2/3", 0.75]], "relaxed_in": "r²SCAN", "starting_structure": "a measured one from the Crystallography Open Database"}, "values": {"plasma_frequency_eV": 1.55, "rms_fermi_velocity_1e5_m_per_s": 2.09, "resistivity_times_mean_free_path_1e-16_ohm_m2": 56.1, "lowest_plasma_frequency_eV": 1.55, "highest_plasma_frequency_eV": 1.56, "resistivity_times_mean_free_path_along_best_axis_1e-16_ohm_m2": 48.2, "resistivity_times_mean_free_path_along_worst_axis_1e-16_ohm_m2": 61.1}, "ground_state": {"method": "r²SCAN", "program": "dft", "energy_above_hull_meV_per_atom": 0, "magnetic_order": "none"}, "notes_on_the_results": {"notes": ["The plasma frequency is 1.55 eV in the ab plane and 1.56 along c, with a root mean square of 1.55. On their own k-mesh, these sums have 0.59 states per eV and atom at the Fermi level.", "The resistivity times λ is 61.1 × 10⁻¹⁶ Ω m² in the ab plane and 48.2 along c, with a harmonic mean of 56.1.", "The remaining notes are on the crystal's structure and ground state.", "One compound that might be among its lowest competing phases, Yb₅Sn₃ (from the Materials Project, space group P6_3/mcm, with 16 atoms in its primitive cell), went uncalculated, so the energy above the hull may be too low.", "Learned potentials relaxed some other structures of this formula and put them higher, and DFT didn't calculate them, so one may still be lower.", "Spin–orbit coupling takes the ground state's density of states at the Fermi level from 0.73 to 7.49 per eV per atom. So large a change may come from a sharp peak, and is then unreliable."]}, "run_times": {"this_property": ["r²SCAN single point with band energies, 2 runs (6 atoms, 384 k-points): 21 s (bands at 48 k-points) and 33 s (bands at 120 k-points) on 4 vCPUs (AMD EPYC).", "r²SCAN single point with band energies, 3 runs (6 atoms, 384 k-points): from 12 s (bands at 264 k-points) to 17 s (bands at 320 k-points) on 16 vCPUs (AMD EPYC), summing to 42 s.", "BoltzTraP2, band interpolation and Boltzmann transport, 3 runs (6 atoms, 30 bands): from 7 s (48 irreducible k-points) to 10 s (264 irreducible k-points) on 4 vCPUs (AMD EPYC), summing to 27 s.", "Together these used 17 vCPU-minutes."]}}